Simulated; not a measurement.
{"property": "core-level binding energies and their shifts (XPS)", "surface": "hydroxylated monoclinic HfO₂(001), with 7.6 bridging OH per nm²", "species": "EtOH (ethanol), adsorbed whole. Its O is bonded to 1 Hf of the surface. It donates 1 hydrogen bond.", "structure_from": "r²SCAN+rVV10 in our DFT code relaxed it, after a search with a learned potential. It's the lowest structure found in which the adsorbate stays whole, and its reactions, which may lead lower, weren't searched for. In that functional it lies at -1.22 eV from the clean slab and the free adsorbate.", "series": ["Core levels after adsorption of water and the alcohols, ROH, on hydroxylated monoclinic HfO₂(001), with 7.6 bridging OH per nm², changing the group R", "Core levels after adsorption of ethyl compounds, EtX, on hydroxylated monoclinic HfO₂(001), with 7.6 bridging OH per nm², changing the head group X", "Core levels after adsorption of EtOH on hydroxylated HfO₂, changing its form and face", "Core levels after adsorption of EtOH on monoclinic HfO₂(001), changing how the surface is ended"], "slab": "The slab was cut from the bulk crystal, with 4 trilayers, of which the lowest is held. Water was split on it, at places that were sought with the learned potential PET-MAD and ranked in r²SCAN+rVV10. Its back has the same ending, which is held too. Here its cell has 22 H, 73 O, 32 Hf and 2 C in all, on 1.06 nm², which makes 0.95 of the added species per nm².", "definition": "A binding energy is the energy that takes one electron out of that atom's core shell, with the other electrons relaxed and the nuclei held, as in the main line of an X-ray photoelectron spectrum (XPS). It counts from the clean face's vacuum level, with the substrate's own lines held where they are on the clean face, as spectra are aligned in practice. A measured spectrum counts from the sample's Fermi level, and so lies several eV lower, so it's the distances between the lines here, the substrate's included, that compare with one. A shift is this line less the other, so that a positive one is a higher binding energy. Its initial-state part is the change in the depth of the shell's Kohn–Sham level without a hole, and its final-state part is the rest, which is negative where the hole is better screened. Satellites, multiplets and vibrations are left out.", "method": "Plane-wave PAW DFT in VASP 6.6.1, in r²SCAN, HSE06 and PBEsol, all on that one structure, with a cutoff of 450 eV, real-space projectors, Gaussian smearing of 0.05 eV, the Γ point, and the Coulomb kernel cut off across the vacuum. The PAW files are H, O, Hf_sv_GW and C. Each energy is the difference of two self-consistent total energies, with and without the hole (ΔSCF). The hole is spherical and has no spin, and the rest of the core is frozen. The runs have no spin. The electron leaves the slab. Our own classical correction turns the thin slab, with a hole in every cell, into a thick solid with one hole. It treats the hole as a charge in a layered dielectric (after Komsa and Pasquarello, Phys. Rev. Lett. 110, 095505, 2013), whose permittivity is the slab's own answer to a field in r²SCAN. With a hole the bands' fillings are held, with few or no empty bands, so VASP's warnings of too few bands and of their order are expected. The energy is minimised until a step gains under 3 meV, or for at most 16 steps (twice, if those still gain over 30), in PBEsol from the ground state's orbitals, and then in each other functional from the last one's. That aims at the state which grows out of the ground state, though where the hole pulls an empty level down, electrons can drift into it. Charges are Bader's, from critic2, and count the hole's own. They're only a rough guide to a shift, since a hole makes its atom's basin swell, and the border between two atoms of one element moves easily. So a species' gain of Bader electrons overstates what the hole draws from the slab, most of all where its atom is bonded to the surface. A bond here is a distance within about 0.4 Å of the sum of two covalent radii.", "scale": "The calculation gives only differences, so each functional is made to match one measured line of each element, which no shift depends on: O 1s at 539.9 eV in H2O gas (as given by Ozaki et al., 2016); C 1s at 290.84 eV in CH4 gas (as given by Wang and Chong, 2025); Hf 4f7/2 at 14.2 eV from the Fermi level in hafnium (as given by the X-Ray Data Booklet), with HSE06 made to match r²SCAN on HfCl4 gas instead. ", "known_errors": "Our lab check was on OH, water and small molecules on oxides, half of them on TiO₂. r²SCAN missed 14 measured shifts between two lines of one element in one sample by 0.30 eV on average, or 11% of their mean size (HSE06 by 0.31 eV and PBEsol by 0.29 eV), and by 1.1 at most, and had the right sign in 14 of the 14 of 0.2 eV or more. It missed 4 distances between lines of unlike elements by 0.34 eV on average, or 0.16% (HSE06 by 0.26 eV and PBEsol by 0.53 eV), and by 0.5 at most. That met our own marks. It had no case like this one, with such a species on this sort of substrate, so these values' errors may be larger. A transition metal's own line in a compound is less sure: r²SCAN missed 6 measured shifts of Ti, Cr, Fe and Co between gases by 0.45 eV on average, or 18% (HSE06 by 0.30 eV). The scale of Hf is set in a metallic crystal, and carries over to other materials less well. On such scales r²SCAN's binding energies of gases were off from measurements by -0.1 to +0.1 eV for Sn, -1.2 to -0.3 eV for Ti, -1.1 to -0.3 eV for Cr, +0.3 to +0.4 eV for Fe and +0.2 to +0.9 eV for Co (at most 0.3%), and no other element was tested. A distance between such a line and another element's has that error too, and shifts between like compounds should be surer. On the molecules by which we chose the PAW files, r²SCAN's shifts differed on average from those of all-electron PySCF, whose whole core relaxes, by 0.03 eV for O (2%; 8 molecules; 0.05 eV in the final-state part alone), 0.05 eV for C (1%; 10 molecules; 0.03 eV in the final-state part alone) and 0.04 eV for Hf (2%; 3 molecules; 0.25 eV in the final-state part alone). In tests on a few insulators and semiconductors, a line moved by 0.03 eV on average and 0.16 at most with the holes twice as far apart, at the same coverage (21 holes, in PBEsol); by 0.03 eV on average and 0.10 at most with a thicker slab (9 holes, in PBEsol); by 0.01 eV on average and 0.08 at most with a finer k-mesh (15 holes, in PBEsol); by 0.03 eV on average and 0.13 at most with a cutoff of 600 eV and exact projectors (9 holes, in r²SCAN). Between our thin slabs of one compound, the distance of the substrate's own lines from each other varies by up to about 0.4 eV (0.7 in SrTiO₃). No shift of a surface species from a free molecule was checked against measurements, and such a one also has the error of the face's vacuum level. The lines are for this coverage, and include the field of the species in the other cells. In three PBEsol tests outside metals, a quarter of the coverage moved a line by 0.14 to 0.37 eV, or 14 to 27% of the species' change to the vacuum level. A line also depends on its structure: bonds 0.02 Å shorter moved one molecule's Hf 4f by 0.22 eV.", "substrate": {"about": "Its own lines are of a hole on one atom near the clean slab's middle, which is only 5 Å under its outermost atoms, moved by their initial-state shifts to the mean of that element's atoms there.", "binding_energy_eV": {"Hf 4f7/2": {"r²SCAN": 21.39, "HSE06": 21.39, "PBEsol": 21.0}, "O 1s": {"r²SCAN": 535.3, "HSE06": 535.31, "PBEsol": 535.4}}, "standard_deviation_of_those_atoms'_levels_in_r²SCAN_eV": {"Hf": 0.03, "O": 0.16}, "electronic_permittivity_in_the_slab's_middle_in_r²SCAN": 4.3, "change_of_the_vacuum_level_from_the_clean_face's_in_r²SCAN_eV": -0.64}, "lines": [{"line": "O 1s", "atom": "O1", "which_is": "O in EtOH, bonded to H and C, and to Hf of the surface", "atoms_like_it_with_itself": 1, "bond_lengths_ang": {"H": [0.99], "C": [1.45], "surface Hf": [2.35]}, "hydrogen_bonds": ["donated to O, 1.90 Å from the H"], "height_over_the_clean_face's_outermost_heavy_atom_ang": 0.8, "binding_energy_eV": {"r²SCAN": 538.52, "HSE06": 538.55, "PBEsol": 538.51}, "shifts": [{"from": "the substrate's own line", "eV": {"r²SCAN": 3.22, "HSE06": 3.24, "PBEsol": 3.11}, "initial-state_part_in_r²SCAN_eV": 1.85, "final-state_part_in_r²SCAN_eV": 1.37}, {"from": "free EtOH's O bonded to H and C", "eV": {"r²SCAN": -0.24, "HSE06": -0.21, "PBEsol": -0.32}, "initial-state_part_in_r²SCAN_eV": 1.74, "final-state_part_in_r²SCAN_eV": -1.98}], "in_r²SCAN": {"bader_charge_without_and_with_the_hole_e": [-1.26, -0.79], "species'_gain_of_bader_electrons_with_the_hole": 0.17, "correction_for_the_hole's_images_already_included_eV": 3.34}}, {"line": "C 1s", "atom": "C2", "which_is": "C in EtOH, bonded to 2 H, O and C", "atoms_like_it_with_itself": 1, "bond_lengths_ang": {"H": [1.09, 1.09], "O": [1.45], "C": [1.51]}, "height_over_the_clean_face's_outermost_heavy_atom_ang": 2.2, "binding_energy_eV": {"r²SCAN": 292.12, "HSE06": 292.2, "PBEsol": 292.04}, "shifts": [{"from": "free EtOH's C bonded to 2 H, O and C", "eV": {"r²SCAN": -0.22, "HSE06": -0.18, "PBEsol": -0.32}, "initial-state_part_in_r²SCAN_eV": 1.04, "final-state_part_in_r²SCAN_eV": -1.26}], "in_r²SCAN": {"bader_charge_without_and_with_the_hole_e": [0.4, -0.58], "species'_gain_of_bader_electrons_with_the_hole": 0.12, "correction_for_the_hole's_images_already_included_eV": 3.55}}, {"line": "C 1s", "atom": "C3", "which_is": "C in EtOH, bonded to 3 H and C", "atoms_like_it_with_itself": 1, "bond_lengths_ang": {"H": [1.09, 1.09, 1.09], "C": [1.51]}, "height_over_the_clean_face's_outermost_heavy_atom_ang": 2.6, "binding_energy_eV": {"r²SCAN": 290.59, "HSE06": 290.63, "PBEsol": 290.53}, "shifts": [{"from": "free EtOH's C bonded to 3 H and C", "eV": {"r²SCAN": -0.14, "HSE06": -0.12, "PBEsol": -0.24}, "initial-state_part_in_r²SCAN_eV": 0.98, "final-state_part_in_r²SCAN_eV": -1.12}], "in_r²SCAN": {"bader_charge_without_and_with_the_hole_e": [0.04, -1.12], "species'_gain_of_bader_electrons_with_the_hole": 0.08, "correction_for_the_hole's_images_already_included_eV": 3.66}}, {"line": "Hf 4f7/2", "atom": "Hf4", "which_is": "surface Hf bonded to 6 O, and to O of the species", "atoms_like_it_with_itself": 1, "bond_lengths_ang": {"O": [1.98, 2.06, 2.12, 2.15, 2.19, 2.25], "species O": [2.35]}, "height_over_the_clean_face's_outermost_heavy_atom_ang": -1.1, "binding_energy_eV": {"r²SCAN": 21.45, "HSE06": 21.45, "PBEsol": 21.06}, "shifts": [{"from": "the substrate's own line", "eV": {"r²SCAN": 0.06, "HSE06": 0.07, "PBEsol": 0.06}, "initial-state_part_in_r²SCAN_eV": -0.16, "final-state_part_in_r²SCAN_eV": 0.22}], "in_r²SCAN": {"bader_charge_without_and_with_the_hole_e": [2.64, 2.8], "correction_for_the_hole's_images_already_included_eV": 2.99}}], "agreement_of_the_functionals": {"shifts_whose_sign_they_agree_on": 4, "shifts_whose_sign_they_disagree_on": 0, "other_shifts_within_0.1_eV_of_zero_in_one_or_more": 1, "their_mean_span": "0.11 eV, or 14% of the shifts' mean size"}, "clean_face's_top_atoms'_binding_energies_in_r²SCAN_eV": ["O bonded to H and 2 Hf, 0.0 Å deep: 536.45", "Hf bonded to 6 O, 1.2 Å deep: 21.38", "Hf bonded to 7 O, 1.5 Å deep: 21.54", "O bonded to 2 Hf, 0.3 Å deep: 534.67", "O bonded to 3 Hf, 1.7 Å deep: 535.20", "O bonded to 4 Hf, 2.8 Å deep: 535.68", "O bonded to H and 2 Hf, 0.7 Å deep: 536.60"], "structure": {"about": "In Å, with z along the outward normal. The atoms with lines are numbered, and the rest of the species and the slab's nearest atoms follow.", "cell_ang": [[10.179, 0.0, 0.0], [0.0, 10.368, 0.0], [0.0, 0.0, 25.0]], "atoms": ["O1 0.00 0.00 0.00", "C2 -0.33 -0.38 1.36", "C3 0.48 -1.57 1.81", "Hf4 -1.03 -0.89 -1.92", "H 1.55 -1.36 1.76", "H 0.27 -2.45 1.20", "H 0.24 -1.81 2.85", "H -1.40 -0.59 1.34", "H -0.15 0.49 2.00", "H 0.98 0.09 -0.11", "O 2.62 0.14 -1.07", "H 1.35 -1.63 -0.95", "O -2.55 0.09 -1.12", "O 0.22 0.61 -2.60", "O -1.58 -2.38 -3.32", "O -1.90 -2.47 -0.75", "O 0.77 -2.08 -1.58", "O -2.07 0.14 -3.62", "H -1.35 -3.18 -0.39", "H -1.25 1.99 -0.44", "H -3.72 -1.25 -1.14", "Hf 1.97 1.62 -2.31", "O 3.18 -2.50 -0.81", "Hf -3.14 1.60 -2.29", "O -1.84 2.64 -0.85", "Hf -3.10 -3.55 -2.26", "Hf -0.50 1.24 -4.55", "O 0.79 3.23 -1.47", "H 3.80 2.02 -0.41", "O -4.35 -1.93 -1.50", "Hf -2.71 -1.38 -4.97", "O 3.25 2.68 -0.84", "H 3.73 -3.15 -0.37"]}, "run_times": ["the ground state of a slab in VASP, in PBEsol and then r²SCAN and then HSE06, with its answer to a field (129 atoms): 1,611 s on 16 vCPUs (AMD EPYC).", "a core hole of a slab in VASP, in PBEsol and then r²SCAN and then HSE06, 4 runs (129 atoms): 1,178 to 2,196 s each on 16 vCPUs (AMD EPYC, Intel Xeon)."]}